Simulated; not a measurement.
{"formula": "V2Ir3Ga", "space_group": "P4/mmm", "property": "electric field gradients and quadrupole couplings", "method": {"name": "r²SCAN", "program": "dft", "known_error": "These runs use the DFT code's usual PAW data, as the ground state did."}, "notes": ["The gradients are for atoms at rest. Vzz is the tensor's principal value of largest size. A coupling is the size of eQVzz/h, for the isotope's tabulated quadrupole moment Q (Stone, IAEA, INDC(NDS)-0833, 2021). A site's number counts its element's sites in the structure's order.", "Spin–orbit coupling is left out, which can move the gradients at and beside Ir. In our tests it moved some heavy elements' by next to nothing, and Bi's in Bi₂Se₃ by over half.", "The remaining notes are on the crystal's structure and ground state.", "r²SCAN can give a metal moments that are too large, or that the real one lacks, and can choose the wrong order."], "caution": "Some of these results are doubtful; see the notes after them.", "structure": {"cell": {"a": 2.802, "c": 10.545}, "sites": [["V", "2g", 0, 0, 0.1699], ["Ir", "1c", 0.5, 0.5, 0], ["Ir", "2h", 0.5, 0.5, 0.3334], ["Ga", "1b", 0, 0, 0.5]], "relaxed_in": "r²SCAN", "starting_structure": "a calculated one from the Alexandria database"}, "values": {"sites": {"V": {"Vzz_1e21_V_per_m2": 0.78, "asymmetry": 0.58, "isotope": "51V", "quadrupole_coupling_size_MHz": 0.978, "highest_NQR_line_MHz": 0.202}, "Ir1": {"Vzz_1e21_V_per_m2": 9.61, "asymmetry": 0.08, "Vzz_axis": "along c", "isotope": "191Ir", "quadrupole_coupling_size_MHz": 190, "highest_NQR_line_MHz": 94.9}, "Ir2": {"Vzz_1e21_V_per_m2": 16.2, "asymmetry": 0.06, "Vzz_axis": "along c", "isotope": "191Ir", "quadrupole_coupling_size_MHz": 320, "highest_NQR_line_MHz": 160}, "Ga": {"Vzz_1e21_V_per_m2": -2.91, "asymmetry": 0.03, "isotope": "69Ga", "quadrupole_coupling_size_MHz": 12.0, "highest_NQR_line_MHz": 6.02}}}, "ground_state": {"method": "r²SCAN", "program": "dft", "energy_above_hull_meV_per_atom": 23, "magnetic_order": "antiferromagnetic"}, "notes_on_the_results": {"notes": ["By Löwdin's projections in the DFT code, Ir1's d orbitals hold 7.96 electrons, and dxy + dx²−y² − (dxz + dyz)/2 − dz² is −0.08, with z along the axis of Vzz; Ir2's d orbitals hold 8.04 electrons, and dxy + dx²−y² − (dxz + dyz)/2 − dz² is −0.08, with z along the axis of Vzz. These counts move charge from anions to cations, so they compare only between sites with like neighbours, and to about 0.03 electron. A positive imbalance makes Vzz more positive, but uneven p orbitals, which aren't counted, often outweigh it.", "The gradient at Ir1 and Ir2 is less sure than the known error says.", "At V and Ga, a coarser mesh of k-points may change the gradient by up to a quarter, or by 0.04 × 10²¹ V/m² where it is small.", "The gradients are those of the magnetic state, whose order, uneven filling of the orbitals or slight distortion can give a site a gradient or an asymmetry that the structure's symmetry forbids. Where it makes a site's atoms differ, the largest is given. Vzz runs from +8.10 to +9.61 at Ir1 and from +15.4 to +16.2 at Ir2. An NQR line leaves out the hyperfine field of that order, which would split it.", "The remaining notes are on the crystal's structure and ground state.", "In its magnetic order, a distortion shifts atoms by up to 0.03 Å, which is averaged out in the structure that is given."]}, "run_times": {"this_property": ["r²SCAN single point with electric field gradients (24 atoms, 600 k-points, spin-polarised): 6.5 min on 16 vCPUs (Intel Xeon).", "r²SCAN single point with electric field gradients on a coarser k-mesh as a check (24 atoms, 288 k-points, spin-polarised): 78 s on 16 vCPUs (Intel Xeon).", "r²SCAN single point (24 atoms, 512 k-points, spin-polarised): 4.0 min on 16 vCPUs (AMD EPYC).", "Together these used 3.1 vCPU-hours."]}}